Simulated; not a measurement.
{"material": "amorphous Ti₈₅W₈Zr₇ oxide", "nominal_atomic_percent": {"O": 67.53, "Ti": 27.6, "W": 2.6, "Zr": 2.27}, "how_its_cells_were_made": "The learned potential PET-MAD-S 1.6 cooled 6 melts of about 102 atoms (starting temperature 2900 to 3100 K) at 64 to 68 K/ps, with its pressure corrected to DFT's, to 45% of their starting temperature, and then to 300 K in a few ps. VASP, in r²SCAN+rVV10 without spin, then relaxed each glass's atoms and volume at 0 K. Springs kept the hot anions from pairing. So fast a quench leaves more disorder than a real glass has, and the composition may really crystallise or unmix.", "cell": "Number 2 of 6. One cell's values scatter about the glass's.", "atoms_in_the_cell": {"O": 68, "Ti": 28, "W": 2, "Zr": 3}, "structure": {"method": "A learned potential's quench, last relaxed in r²SCAN+rVV10 by our DFT code.", "cubic_cell_side_angstrom": 10.63, "positions_angstrom": {"O": [[3.25, 1.4, 7.07], [7.42, 5.12, 5.95], [1.23, 5.93, 4.06], [2.76, 6.65, 1.18], [2.07, 0.71, 4.29], [1.2, 10.44, 6.69], [6.75, 2.9, 2.91], [1.5, 2.07, 2.36], [2.24, 8.34, 5.34], [2.2, 3.9, 8.14], [9.82, 7.74, 7.11], [10.61, 8.73, 4.57], [7.68, 9.84, 8.76], [7.27, 0.26, 3.74], [8.91, 6.09, 1.47], [9.37, 10.19, 6.31], [0.12, 8.16, 0.21], [7.99, 5.77, 9.62], [5.05, 2.48, 0.8], [7.34, 4.14, 0.65], [10.38, 9.88, 8.87], [8.84, 9.0, 2.69], [8.11, 1.2, 1.29], [8.76, 6.22, 4.0], [10.32, 4.14, 4.67], [7.65, 8.01, 0.35], [2.46, 8.94, 9.79], [5.25, 7.06, 5.82], [8.75, 1.67, 7.84], [7.01, 2.72, 9.34], [0.21, 2.2, 6.46], [3.5, 7.23, 3.58], [8.74, 4.32, 7.96], [4.51, 10.2, 4.96], [7.13, 7.46, 7.69], [9.94, 3.06, 10.4], [2.84, 5.42, 6.38], [9.49, 3.26, 2.47], [5.16, 8.21, 9.71], [3.5, 3.96, 2.63], [5.79, 9.93, 1.33], [5.75, 5.04, 8.47], [6.18, 0.83, 6.97], [6.36, 6.53, 2.37], [2.33, 3.1, 4.94], [4.1, 9.13, 7.29], [3.01, 0.77, 10.36], [7.84, 2.59, 5.08], [5.53, 5.03, 4.06], [1.03, 1.29, 8.92], [0.65, 4.9, 1.61], [2.01, 3.29, 0.08], [9.82, 0.72, 3.61], [0.75, 5.76, 9.63], [3.39, 6.16, 8.73], [1.78, 9.36, 2.6], [5.69, 8.52, 3.75], [5.21, 5.36, 0.47], [5.07, 3.64, 6.39], [0.34, 5.22, 6.83], [0.39, 0.27, 0.94], [5.74, 0.39, 9.74], [7.8, 8.51, 5.32], [0.2, 7.16, 2.41], [1.67, 7.6, 7.67], [4.31, 3.08, 9.01], [4.1, 0.68, 2.48], [4.82, 2.18, 4.4]], "Ti": [[0.62, 8.75, 6.33], [3.31, 2.33, 3.38], [9.31, 7.94, 1.31], [8.35, 8.71, 7.17], [10.06, 5.38, 3.19], [4.53, 0.17, 6.65], [6.08, 3.46, 4.82], [7.17, 6.02, 0.74], [1.09, 6.56, 0.74], [1.12, 10.27, 10.05], [0.51, 3.17, 1.15], [4.57, 0.75, 0.65], [4.16, 4.45, 7.63], [8.91, 9.69, 4.36], [3.57, 8.07, 8.75], [6.47, 9.25, 10.25], [1.47, 4.69, 5.3], [7.31, 5.69, 7.79], [1.81, 1.47, 5.88], [4.19, 8.22, 5.08], [2.52, 2.41, 9.3], [7.08, 0.99, 8.5], [1.63, 7.88, 3.59], [8.47, 3.85, 9.78], [10.28, 0.67, 7.71], [0.86, 0.36, 2.77], [5.62, 10.24, 3.24], [5.61, 3.72, 10.28]], "W": [[1.57, 5.8, 8.04], [8.23, 1.93, 2.83]], "Zr": [[4.35, 5.74, 2.33], [6.83, 6.69, 4.45], [9.17, 3.46, 6.22]]}}, "density": {"method": "The volume that VASP's r²SCAN+rVV10 gave after the learned potential's quench.", "known_error": "It was 4% from the measured density (root mean square) in 45 oxide glasses and dense films.", "g_per_cm3": 4.24}, "thermal_conductivity": {"method": "Calculated by the harmonic theory of Allen and Feldman, in r²SCAN+rVV10 without spin, by our plane-wave PAW DFT code. That relaxed the cell's atoms again at its volume, to 0.003 eV/Å, and found its force constants by perturbation theory, at 500 eV and Γ. They were interpolated to 4×4×4 wavevectors, with the long-ranged forces of the Born charges. A mode's diffusivity sums its couplings to the others by the heat flux, and we gave that sum's delta function a Gaussian's standard deviation of 1.2 meV, which is four spacings of the lower half of the modes. The modes have Bose–Einstein statistics, and the structure is frozen at every temperature. Anharmonicity, the long free paths of sound waves, any electrons' heat and a film's interfaces are left out.", "known_error": "It usually reads low, and it failed its check on films. For about 55 bulk oxide glasses at room temperature, it gave a median 0.8 of the measured value, and 0.65 to 1.1 for eight in ten. About a quarter of those were measured as diffusivities, which we multiplied by our own heat capacities. For 19 oxide and nitride films the median was 0.8 too, but that range was 0.5 to 1.6, and it predicted the changes between one laboratory's films no better than assuming none. In–Zn and In–Ga–Zn oxides read 0.45 to 0.75, and no oxide of Hf or Zr could be checked. Other temperatures are nearly unchecked, and the cold values can be much lower still, as Si₃N₄'s was at 100 K.", "at_300_k_w_per_m_k": 1.07, "along_x_y_and_z_at_300_k_w_per_m_k": [1.09, 1.02, 1.1], "by_temperature_w_per_m_k": {"100 K": 0.49, "150 K": 0.709, "200 K": 0.87, "250 K": 0.987, "300 K": 1.07, "400 K": 1.18, "500 K": 1.25, "600 K": 1.29}}, "dielectric_response": {"method": "Perturbation theory in r²SCAN+rVV10 by our DFT code, on a shifted 2×2×2 mesh, with the ions' part from the harmonic modes at Γ. One soft mode can dominate that part in a cell.", "known_error": "These weren't themselves checked against measurements. In 356 oxide cells both constants were a median 2% above those of a method in VASP, whose static constant erred by about 25% against measured oxides. That one was 1.6 to 1.8 times too high for five of nine films with much La or Zr, and only 0.4 to 0.6 of the four highest measured constants, those of Nb₂O₅, SrTa₂O₆, LaLuO₃ and a bismuth borate.", "electronic_dielectric_constant": 5.18, "static_dielectric_constant": 24.5, "mean_born_charges_e": {"O": -2.55, "Ti": 5.14, "W": 6.18, "Zr": 5.81}}, "run_times": ["r²SCAN+rVV10 relaxation, perturbation theory with a field and Allen–Feldman sums in our DFT code (101 atoms): 554 s on 16 vCPUs (AMD EPYC)."]}